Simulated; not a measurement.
{"formula": "BeP2", "space_group": "C2/c", "property": "self-trapping of a carrier as a small polaron", "of": {"carrier": "hole"}, "method": {"name": "r²SCAN supercell at one k-point, searched from several distortions in PBEsol, with the carrier's self-interaction avoided by taking its energy from an orbital of the distorted, neutral cell and its forces from a run with a twentieth of it", "program": "VASP 6.6.1, with our DFT code for the permittivities", "known_error": "In 34 cases in oxides and halides, of which only three were free holes, it agreed with measurement on whether a carrier traps itself."}, "notes": ["Only a few of the crystal's bonds and sites were distorted, so a trap elsewhere isn't ruled out."], "structure": {"cell": {"a": 10.041, "b": 10.04, "c": 7.923, "beta": 108.42}, "sites": [["Be", "8f", 0.0835, 0.1864, 0.0765], ["Be", "8f", 0.1703, 0.4394, 0.4269], ["P", "4e", 0, 0.067, 0.25], ["P", "4e", 0, 0.5578, 0.25], ["P", "8f", 0.0807, 0.312, 0.5796], ["P", "8f", 0.1659, 0.064, 0.9158], ["P", "8f", 0.2462, 0.3122, 0.2531]], "relaxed_in": "r²SCAN", "starting_structure": "a calculated one from the Materials Project"}, "values": {"trapping_energy_eV": 0.0}, "ground_state": {"method": "r²SCAN", "program": "our DFT code", "energy_above_hull_meV_per_atom": 0, "magnetic_order": "none"}, "notes_on_the_results": {"notes": ["The supercell has 72 atoms, and its images lie 10.0 Å apart. In that cell, at one mean-value k-point, away from Γ, VASP relaxed five starting distortions with PBEsol, in which none bound the hole, and then the likeliest of them with r²SCAN. In r²SCAN, at that k-point, the undistorted cell's highest filled orbital is 75% on P and 25% on Be, counting only what lies within spheres about the atoms.", "No self-trapped hole was found. From the likeliest starting structure it spread too far to count as localised in both functionals, even when the forces that it exerts on the atoms were artificially increased. So the trapping energy is given as 0. A large polaron, wider than the cell, isn't ruled out.", "A starting distortion around a single atom was calculated for P and Be. A lower state may have been missed, since the starting structures covered one of the two sites of Be and two of the five sites of P.", "The remaining notes are on the crystal's structure and ground state.", "At its size, the gap in r²SCAN is typically 20 to 40% too narrow, by our tests, and can be under half the real one."]}, "run_times": {"this_property": ["Our DFT code, r²SCAN single point (24 atoms, 32 k-points): 19 s on 4 vCPUs (Intel Xeon).", "Our DFT code, r²SCAN DFPT Γ-point phonons, permittivity and Born charges with their ground state (24 atoms, 60 k-points, further k-points of its own for the field's response): 52 s on 16 vCPUs (AMD EPYC)."]}}